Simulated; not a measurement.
{"formula": "GdOF", "space_group": "R-3m", "property": "magnetocrystalline anisotropy and orbital moments", "method": {"name": "r²SCAN with spin–orbit coupling, in the projected form, by second variation, and then self-consistently", "program": "dft", "known_error": "On insulators of Gd and Eu in our tests, the results that passed our checks missed the measured anisotropy by up to 0.4 meV for each such atom. r²SCAN has no unique form for spins that can tilt. On 60 random magnets with small cells, in the DFT code but with older PAW data and coarser k-meshes, the spin–orbit part in its multicollinear form, which we trust less, differed from the projected form's by a median of 21%, and had the other sign for 6."}, "notes": ["These values belong to the calculated collinear order, which may well not be the real one, and another order would have others.", "In the calculated order, spins are opposed in all of the Gd–Gd pairs at 3.64 Å and in none at 3.86 Å. The real crystal's pattern can be another.", "A half-filled f shell has next to no orbital moment, so its own anisotropy is small. In our tests on gadolinium and on compounds of it and of europium, the results that passed our checks missed the measured anisotropy by up to 0.4 meV for each such atom in insulators, in r²SCAN, and by up to 1.8 in metals, in PBEsol.", "The anisotropy is for 0 K, and includes the dipolar energy. We haven't tested the orbital moments against measurements.", "The remaining notes are on the crystal's structure and ground state.", "The gap in r²SCAN is typically 20 to 30% too narrow, by our tests.", "r²SCAN can choose the wrong magnetic order, or give one to a crystal that really has none."], "values": {"anisotropy_constant_MJ_per_m3": -1.71, "anisotropy_energy_meV_per_magnetic_atom": -0.44, "easy_plane_at_right_angles_to": "c", "direction_is_clear_of_the_known_error": true, "orbital_moments_μB": {"spins along c": {"Gd": 0.015}, "spins along a": {"Gd": 0.016}}}, "structure": {"cell": {"a": 3.861, "c": 19.27}, "sites": [["Gd", "6c", 0, 0, 0.2415], ["O", "6c", 0, 0, 0.1218], ["F", "6c", 0, 0, 0.3699]], "relaxed_in": "r²SCAN", "starting_structure": "a calculated one from the Materials Project"}, "ground_state": {"method": "r²SCAN", "program": "dft", "energy_above_hull_meV_per_atom": 0, "magnetic_order": "antiferromagnetic"}, "notes_on_the_results": {"notes": ["Spin–orbit coupling is added to the collinear state by second variation, and then self-consistently. In r²SCAN the spin moments within atomic spheres are Gd ±6.86 μB. Without spin–orbit coupling, and on a rough k-mesh, the gap is about 4.9 eV. With the coupling, the narrowest in the self-consistent runs is 4.76 eV.", "The spins lie in the plane at right angles to c. Along c they cost 0.44 meV per magnetic atom more, so K = −1.71 MJ/m³.", "In meV per magnetic atom, the energy along a less that along c is made of −0.095 from spin–orbit coupling in second variation, +0.003 from making it self-consistent and −0.349 from the dipolar fields between the atoms (without a sample's shape). Half the change in each element's spin–orbit energy is Gd −0.091, O −0.001, F +0.000. That splits what two elements cause together equally between them, and would add up to the first part if second order were exact.", "Orbital moments are means over a site's atoms, projected on orthogonalised (Löwdin) atomic orbitals, in second variation, and positive where parallel to the atom's spin.", "The dipolar part is summed over the spin density of the run without spin–orbit coupling. It leaves out each atom's field on itself, taking an atom to be all the points that lie nearest to it.", "In its projected form, r²SCAN sees the spin density only along the direction that is being tested, so a tilt of the spins away from that direction has no exchange field.", "The finest k-mesh has 864 points, with a smearing of 0.05 eV. The directions are compared by their free energies at that smearing. The PAW data and the cutoff, of 627 eV, are the defaults of the DFT code."]}, "run_times": {"this_property": ["r²SCAN single point (6 atoms, 108 k-points, spin-polarised): 7 s on 8 vCPUs (Intel Xeon).", "NumPy and SciPy, dipolar sum over the spin density: 2 s on 8 vCPUs (Intel Xeon).", "r²SCAN single point with force-theorem magnetic anisotropy, continued from the converged state (6 atoms, 108 k-points, 864-point k-mesh for the non-self-consistent bands, spin-polarised): 30 s on 8 vCPUs (Intel Xeon).", "r²SCAN+SOC single point, 2 runs (6 atoms, 864 k-points, non-collinear): 48 s to 2.1 min each on 8 vCPUs (Intel Xeon).", "Together these used 28 vCPU-minutes."]}}